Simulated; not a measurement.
{"series": "Wet etching by HCl, with 3 further water molecules: M(OH)₂(H₂O)–SbH₂", "what_changes": "the element M", "about": "These values are gathered from the members' own records, and the series may have further members that aren't given here. A pair of members is compared in the methods that have both. The methods disagree on it if two put it in opposite orders, each by more than any stated margin, and it's otherwise too close to tell if one is within that margin. Signs are counted likewise. A percentage is null where the mean size is within the margin. Agreement between methods doesn't show that they're right.", "quantities": [{"quantity": "the free-energy barrier at 25 °C, in kJ/mol, as the largest rise from the separate reactants, their complex or an intermediate", "methods_and_checks": ["Each cluster is a free molecule, whose name gives the bond that breaks after a dash, or as atoms 1 and 2 of its SMILES, and one step's rate isn't a film's etch rate. The functionals' values are def2-TZVPD single points by PySCF 2.15.1, in SMD water unless another continuum is named, on B3LYP-D4's structures, which a learned potential proposed, and with B3LYP-D4's vibrations. Any CCSD(T) is Psi4 1.11's DLPNO, with MP2's correction to the basis limit and ωB97M-V's solvation. The separate reactants are the cluster alone, and the etchant with its waters, each at 1 mol/L but for water, which is pure. Every method's barrier is along the path whose top is the lowest found by ωB97M-V, though it may start from a minimum beside that path, and every method's highest free energy is on that same path, which needn't be the lowest by the other methods. These calculations missed their check against measurements. ωB97M-V's barriers are 13 kJ/mol (17%) off on average for molecules in water, and order 49 of 53 clearly different pairs rightly, but its differences are about as far off as the measured ones are large. Against films' etch rates it's 27 kJ/mol (30%) off for Si, Ge and their compounds, and 44 (54%) too low for metals' oxides. It orders only 24 of 35 clear pairs of films rightly, and wrongly makes nitride faster than silica in dilute HF, and Ge slower than Si in H₂O₂.", "A metal starts with at most four neighbours here, fewer than it has in many solids, and so may react far more easily than its film. Its levels include its uptake of water, which is taken to be fast, so they aren't like for like with a nonmetal's. It can take up only the case's own few waters, which it shares with any second metal, so it may still have too few.", "The etchant's parts start together, and the cost of bringing them together from a dilute bath is left out."], "members": [{"member": "Al(OH)₂(H₂O)–SbH₂", "note": "Binding first. Its zero leaves out the coming together of Cl⁻ and H₃O⁺ from a dilute bath, whose free energy is +22 kJ/mol by ωB97M-V at 1 mol/L, from three waters round each.", "ωB97M-V": 34.0, "PBE0-D3(BJ)": 43.5, "r²SCAN-D4": 36.9, "LC-ωPBE-D3(BJ)": 37.5, "ωB97M-V in C-PCM": 31.0}, {"member": "Ga(OH)₂(H₂O)–SbH₂", "note": "Binding first. Its zero leaves out the coming together of Cl⁻ and H₃O⁺ from a dilute bath, whose free energy is +22 kJ/mol by ωB97M-V at 1 mol/L, from three waters round each.", "ωB97M-V": 101.2, "PBE0-D3(BJ)": 92.9, "r²SCAN-D4": 90.9, "LC-ωPBE-D3(BJ)": 85.4, "ωB97M-V in C-PCM": 114.0}, {"member": "In(OH)₂(H₂O)–SbH₂", "note": "Binding first. Its zero leaves out the coming together of Cl⁻ and H₃O⁺ from a dilute bath, whose free energy is +22 kJ/mol by ωB97M-V at 1 mol/L, from three waters round each. Its record lists a doubt.", "ωB97M-V": 133.4, "PBE0-D3(BJ)": 128.3, "r²SCAN-D4": 125.5, "LC-ωPBE-D3(BJ)": 117.5, "ωB97M-V in C-PCM": 152.8}], "agreement": {"margin": 4.0, "all methods": {"on_each_member's_sign": {"agree": 3, "disagree": 0}, "on_each_pair's_order": {"agree": 3, "disagree": 0}}, "PBE0-D3(BJ) against ωB97M-V": {"on_each_member's_sign": {"agree": 3, "disagree": 0}, "on_each_pair's_order": {"agree": 3, "disagree": 0}, "mean_difference": -1.3, "mean_absolute_difference_as_percent_of_the_mean_size": 8.5, "mean_absolute_difference_in_changes_between_members_as_percent_of_their_mean_size": 17.9}, "r²SCAN-D4 against ωB97M-V": {"on_each_member's_sign": {"agree": 3, "disagree": 0}, "on_each_pair's_order": {"agree": 3, "disagree": 0}, "mean_difference": -5.1, "mean_absolute_difference_as_percent_of_the_mean_size": 7.9, "mean_absolute_difference_in_changes_between_members_as_percent_of_their_mean_size": 13.3}, "LC-ωPBE-D3(BJ) against ωB97M-V": {"on_each_member's_sign": {"agree": 3, "disagree": 0}, "on_each_pair's_order": {"agree": 3, "disagree": 0}, "mean_difference": -9.4, "mean_absolute_difference_as_percent_of_the_mean_size": 13.1, "mean_absolute_difference_in_changes_between_members_as_percent_of_their_mean_size": 19.5}, "ωB97M-V in C-PCM against ωB97M-V": {"on_each_member's_sign": {"agree": 3, "disagree": 0}, "on_each_pair's_order": {"agree": 3, "disagree": 0}, "mean_difference": 9.73, "mean_absolute_difference_as_percent_of_the_mean_size": 13.1, "mean_absolute_difference_in_changes_between_members_as_percent_of_their_mean_size": 22.5}}}, {"quantity": "the path's highest free energy above the separate reactants at 25 °C, in kJ/mol", "methods_and_checks": ["Each cluster is a free molecule, whose name gives the bond that breaks after a dash, or as atoms 1 and 2 of its SMILES, and one step's rate isn't a film's etch rate. The functionals' values are def2-TZVPD single points by PySCF 2.15.1, in SMD water unless another continuum is named, on B3LYP-D4's structures, which a learned potential proposed, and with B3LYP-D4's vibrations. Any CCSD(T) is Psi4 1.11's DLPNO, with MP2's correction to the basis limit and ωB97M-V's solvation. The separate reactants are the cluster alone, and the etchant with its waters, each at 1 mol/L but for water, which is pure. Every method's barrier is along the path whose top is the lowest found by ωB97M-V, though it may start from a minimum beside that path, and every method's highest free energy is on that same path, which needn't be the lowest by the other methods. These calculations missed their check against measurements. ωB97M-V's barriers are 13 kJ/mol (17%) off on average for molecules in water, and order 49 of 53 clearly different pairs rightly, but its differences are about as far off as the measured ones are large. Against films' etch rates it's 27 kJ/mol (30%) off for Si, Ge and their compounds, and 44 (54%) too low for metals' oxides. It orders only 24 of 35 clear pairs of films rightly, and wrongly makes nitride faster than silica in dilute HF, and Ge slower than Si in H₂O₂.", "A metal starts with at most four neighbours here, fewer than it has in many solids, and so may react far more easily than its film. Its levels include its uptake of water, which is taken to be fast, so they aren't like for like with a nonmetal's. It can take up only the case's own few waters, which it shares with any second metal, so it may still have too few.", "The etchant's parts start together, and the cost of bringing them together from a dilute bath is left out."], "members": [{"member": "Al(OH)₂(H₂O)–SbH₂", "ωB97M-V": -1.9, "PBE0-D3(BJ)": 11.8, "r²SCAN-D4": 7.9, "LC-ωPBE-D3(BJ)": 5.9, "ωB97M-V in C-PCM": -11.5}, {"member": "Ga(OH)₂(H₂O)–SbH₂", "ωB97M-V": 49.6, "PBE0-D3(BJ)": 36.5, "r²SCAN-D4": 39.4, "LC-ωPBE-D3(BJ)": 32.7, "ωB97M-V in C-PCM": 48.4}, {"member": "In(OH)₂(H₂O)–SbH₂", "ωB97M-V": 56.8, "PBE0-D3(BJ)": 46.5, "r²SCAN-D4": 49.2, "LC-ωPBE-D3(BJ)": 40.4, "ωB97M-V in C-PCM": 57.8}], "agreement": {"margin": 4.0, "all methods": {"on_each_member's_sign": {"agree": 2, "disagree": 1}, "on_each_pair's_order": {"agree": 3, "disagree": 0}}, "PBE0-D3(BJ) against ωB97M-V": {"on_each_member's_sign": {"agree": 2, "disagree": 0, "too_close_to_tell": 1}, "on_each_pair's_order": {"agree": 3, "disagree": 0}, "mean_difference": -3.23, "mean_absolute_difference_as_percent_of_the_mean_size": 34.3, "mean_absolute_difference_in_changes_between_members_as_percent_of_their_mean_size": 45.7}, "r²SCAN-D4 against ωB97M-V": {"on_each_member's_sign": {"agree": 2, "disagree": 0, "too_close_to_tell": 1}, "on_each_pair's_order": {"agree": 3, "disagree": 0}, "mean_difference": -2.67, "mean_absolute_difference_as_percent_of_the_mean_size": 25.5, "mean_absolute_difference_in_changes_between_members_as_percent_of_their_mean_size": 34.1}, "LC-ωPBE-D3(BJ) against ωB97M-V": {"on_each_member's_sign": {"agree": 2, "disagree": 0, "too_close_to_tell": 1}, "on_each_pair's_order": {"agree": 3, "disagree": 0}, "mean_difference": -8.5, "mean_absolute_difference_as_percent_of_the_mean_size": 38.0, "mean_absolute_difference_in_changes_between_members_as_percent_of_their_mean_size": 42.1}, "ωB97M-V in C-PCM against ωB97M-V": {"on_each_member's_sign": {"agree": 2, "disagree": 0, "too_close_to_tell": 1}, "on_each_pair's_order": {"agree": 3, "disagree": 0}, "mean_difference": -3.27, "mean_absolute_difference_as_percent_of_the_mean_size": 10.9, "mean_absolute_difference_in_changes_between_members_as_percent_of_their_mean_size": 18.1}}}, {"quantity": "the free energy of the whole reaction with the neutral reagent, between separate molecules with no explicit water at 25 °C, in kJ/mol", "methods_and_checks": ["Each cluster is a free molecule, whose name gives the bond that breaks after a dash, or as atoms 1 and 2 of its SMILES, and one step's rate isn't a film's etch rate. The functionals' values are def2-TZVPD single points by PySCF 2.15.1, in SMD water unless another continuum is named, on B3LYP-D4's structures, which a learned potential proposed, and with B3LYP-D4's vibrations. Any CCSD(T) is Psi4 1.11's DLPNO, with MP2's correction to the basis limit and ωB97M-V's solvation. The separate reactants are the cluster alone, and the etchant with its waters, each at 1 mol/L but for water, which is pure.", "Against eight measured equilibria, ωB97M-V's net reactions are 28 kJ/mol (109%) too favourable for the four in which HF replaces a borate's OH, and 6 (47%) off on average for the rest."], "members": [{"member": "Al(OH)₂(H₂O)–SbH₂", "ωB97M-V": -124.6, "PBE0-D3(BJ)": -113.9, "r²SCAN-D4": -124.9, "LC-ωPBE-D3(BJ)": -117.5, "CCSD(T)": -121.7, "ωB97M-V in C-PCM": -119.4}, {"member": "Ga(OH)₂(H₂O)–SbH₂", "ωB97M-V": -64.1, "PBE0-D3(BJ)": -57.5, "r²SCAN-D4": -63.9, "LC-ωPBE-D3(BJ)": -63.8, "CCSD(T)": -60.7, "ωB97M-V in C-PCM": -61.9}, {"member": "In(OH)₂(H₂O)–SbH₂", "ωB97M-V": -35.5, "PBE0-D3(BJ)": -27.2, "r²SCAN-D4": -32.9, "LC-ωPBE-D3(BJ)": -38.3, "CCSD(T)": -35.0, "ωB97M-V in C-PCM": -33.7}], "agreement": {"margin": 4.0, "all methods": {"on_each_member's_sign": {"agree": 3, "disagree": 0}, "on_each_pair's_order": {"agree": 3, "disagree": 0}}, "PBE0-D3(BJ) against ωB97M-V": {"on_each_member's_sign": {"agree": 3, "disagree": 0}, "on_each_pair's_order": {"agree": 3, "disagree": 0}, "mean_difference": 8.53, "mean_absolute_difference_as_percent_of_the_mean_size": 11.4, "mean_absolute_difference_in_changes_between_members_as_percent_of_their_mean_size": 4.6}, "r²SCAN-D4 against ωB97M-V": {"on_each_member's_sign": {"agree": 3, "disagree": 0}, "on_each_pair's_order": {"agree": 3, "disagree": 0}, "mean_difference": 0.833, "mean_absolute_difference_as_percent_of_the_mean_size": 1.4, "mean_absolute_difference_in_changes_between_members_as_percent_of_their_mean_size": 3.3}, "LC-ωPBE-D3(BJ) against ωB97M-V": {"on_each_member's_sign": {"agree": 3, "disagree": 0}, "on_each_pair's_order": {"agree": 3, "disagree": 0}, "mean_difference": 1.53, "mean_absolute_difference_as_percent_of_the_mean_size": 4.5, "mean_absolute_difference_in_changes_between_members_as_percent_of_their_mean_size": 11.1}, "CCSD(T) against ωB97M-V": {"on_each_member's_sign": {"agree": 3, "disagree": 0}, "on_each_pair's_order": {"agree": 3, "disagree": 0}, "mean_difference": 2.27, "mean_absolute_difference_as_percent_of_the_mean_size": 3.0, "mean_absolute_difference_in_changes_between_members_as_percent_of_their_mean_size": 3.3}, "ωB97M-V in C-PCM against ωB97M-V": {"on_each_member's_sign": {"agree": 3, "disagree": 0}, "on_each_pair's_order": {"agree": 3, "disagree": 0}, "mean_difference": 3.07, "mean_absolute_difference_as_percent_of_the_mean_size": 4.1, "mean_absolute_difference_in_changes_between_members_as_percent_of_their_mean_size": 3.8}}}]}